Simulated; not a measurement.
{"formula": "SbAsP2", "space_group": "Cm", "property": "lattice thermal conductivity", "of": {"temperature_K": 300}, "method": {"name": "the phonons' Boltzmann equation with three-phonon, four-phonon and isotope scattering, and wave-like tunnelling between branches, on forces from r²SCAN+rVV10", "program": "The DFT code, phono3py 4.13 and FourPhonon 1.3, with our own scripts for the force constants", "known_error": "In our test of r²SCAN+rVV10 near 300 K on 14 crystals of layers or chains, and none of molecules, it was typically a factor of 1.4 from the measured value, and mostly too high."}, "notes": ["Sb and As are ordered here on sites with like surroundings, over which a real sample may mix them at random. The conductivity is the ordered model's. Scattering by disorder is left out, so the disordered alloy's may be several times lower, above all where it mixes unlike masses.", "The conductivity is a mean over directions, for the perfect lattice as it is at 0 K, whether or not that survives to this temperature.", "The force constants were fitted to the forces in 250 randomly displaced supercells, with Born charges found by perturbation theory with r²SCAN.", "Across weak bonds the value is the least sure: in three layered crystals, other random supercells moved it by 11 to 24%, and the ratio of the best direction to the worst by up to 37%.", "The strongest bonds set the cubic forces' share, which says little of a loosely held atom.", "The carriers' medians are weighted by the heat that each mode carries, and that of the free path needn't be the product of the other two. These medians follow whichever modes still carry the heat, so more scattering can raise them.", "The carriers' speed along a direction is only its part that way, and the figures that name no direction are of the mean.", "Branches are counted from the lowest at each wavevector.", "The phonons' mesh has 3,990 wavevectors, and a listed mode's share of the heat is that of all its equivalent wavevectors together. The modes nearest Γ also stand for the longer waves that the mesh misses, so their shares, and those of the lowest frequencies, depend on the mesh.", "The grains' walls are taken to scatter every phonon. The values by axis within one grain include tunnelling.", "An element's sites are numbered in the order in which the structure lists them.", "Wavevectors q are in the reciprocal axes of the conventional cell.", "The values leave out spin–orbit coupling."], "caution": "The crystal's structure or ground state is in some doubt; see the notes after the results.", "values": {"conductivity_W_per_m_K": 10, "conductivity_by_axis_W_per_m_K": {"a": 2.6, "b": 23, "c": 5.3}, "principal_conductivities_W_per_m_K": [2.6, 5.4, 23], "isotopically_pure_conductivity_W_per_m_K": 10, "conductivity_in_100_nm_grains_W_per_m_K": 6.0, "conductivity_by_axis_within_one_100_nm_grain_W_per_m_K": {"a": 1.4, "b": 14, "c": 3.1}, "frequency_below_which_heat_is_carried_in_100_nm_grains_cm-1": {"50%": 62, "90%": 144}, "percent_of_heat_by_the_lowest_three_branches_in_100_nm_grains": 79, "lattice_thermal_diffusivity_mm2_per_s": 6.4, "isochoric_heat_capacity_MJ_per_m3_K": 1.61, "heat_carriers": {"median_free_path_nm": 61, "median_speed_km_per_s": 2.2, "median_lifetime_ps": 24, "percent_of_heat_capacity_that_carries_half_the_heat": 2.5}, "heat_carriers_along_the_best_direction": {"median_speed_km_per_s": 2.1, "median_lifetime_ps": 21, "percent_of_heat_capacity_that_carries_half_the_heat": 2.1}, "heat_carriers_along_the_worst_direction": {"median_speed_km_per_s": 1.4, "median_lifetime_ps": 42, "percent_of_heat_capacity_that_carries_half_the_heat": 0.36}, "frequency_below_which_heat_is_carried_cm-1": {"50%": 51, "90%": 119}, "percent_of_heat_by_frequency_cm-1": {"0 to 20": 11, "20 to 40": 25, "40 to 60": 25, "60 to 80": 18, "80 to 100": 7, "100 to 120": 4, "120 to 140": 3, "140 to 160": 2, "over 160": 5}, "percent_of_heat_by_branch": {"1": 22, "2": 29, "3": 36, "4": 3, "5": 3, "6": 3, "7 to 12": 4}, "modes_that_carry_the_most_heat": [{"branch": 3, "at": "q = (0, 1/19, 0)", "equivalent_wavevectors": 2, "frequency_cm-1": 26, "speed_km_per_s": 5.2, "lifetime_ps": 220, "percent_of_heat": 2.8}, {"branch": 3, "at": "q = (1/7, 1/19, 0)", "equivalent_wavevectors": 4, "frequency_cm-1": 27, "speed_km_per_s": 4.9, "lifetime_ps": 120, "percent_of_heat": 2.1}, {"branch": 2, "at": "q = (0, 0, 1/15)", "equivalent_wavevectors": 2, "frequency_cm-1": 14, "speed_km_per_s": 2.8, "lifetime_ps": 300, "percent_of_heat": 1.1}, {"branch": 3, "at": "q = (0, 1/19, 1/15)", "equivalent_wavevectors": 4, "frequency_cm-1": 34, "speed_km_per_s": 5.0, "lifetime_ps": 50, "percent_of_heat": 1.0}, {"branch": 3, "at": "q = (1/7, 2/19, 0)", "equivalent_wavevectors": 4, "frequency_cm-1": 50, "speed_km_per_s": 4.7, "lifetime_ps": 69, "percent_of_heat": 0.9}, {"branch": 3, "at": "q = (1/7, 1/19, 1/15)", "equivalent_wavevectors": 4, "frequency_cm-1": 34, "speed_km_per_s": 4.7, "lifetime_ps": 59, "percent_of_heat": 0.9}, {"branch": 2, "at": "q = (0, 1/19, 1/15)", "equivalent_wavevectors": 4, "frequency_cm-1": 13, "speed_km_per_s": 2.2, "lifetime_ps": 170, "percent_of_heat": 0.7}, {"branch": 3, "at": "q = (1/7, 0, 0)", "equivalent_wavevectors": 2, "frequency_cm-1": 14, "speed_km_per_s": 3.2, "lifetime_ps": 160, "percent_of_heat": 0.6}], "heat_capacity_weighted_anharmonic_linewidth_percent_of_frequency": 0.66, "cubic_forces_at_classical_thermal_displacements_percent_of_harmonic": 16, "four_phonon_percent_of_heat_carrying_phonons_scattering": 9, "tunnelling_percent_of_conductivity": 0}, "structure": {"cell": {"a": 11.224, "b": 3.666, "c": 4.533, "beta": 91.51}, "sites": [["Sb", "2a", 0, 0, 0], ["As", "2a", 0.2317, 0, 0.1912], ["P", "2a", 0.5307, 0, 0.6198], ["P", "2a", 0.7229, 0, 0.5332]], "relaxed_in": "r²SCAN+rVV10", "starting_structure": "a calculated one from the Alexandria database"}, "ground_state": {"method": "r²SCAN+rVV10", "program": "dft", "energy_above_hull_meV_per_atom": 69, "magnetic_order": "none"}, "notes_on_the_results": {"notes": ["The direction of the lowest principal value lies 6° from the normal to b and c.", "The conductivity would be 13% higher without four-phonon scattering, and 10% lower in the relaxation-time approximation.", "Our own correction for the longest sound waves, which phono3py's mesh samples poorly, gives 6% of the conductivity.", "By the fitted force constants, the lowest optical mode at Γ is 104 cm⁻¹, moving the atoms mostly along b, with 46% of its kinetic energy on As, 39% on Sb and 16% on P (12% on P2); and the lowest mode of the waves that double the cell, at the zone-boundary point q = (1, 0, 0), is 28 cm⁻¹, moving the atoms mostly along c, with 50% of its kinetic energy on Sb, 27% on As and 23% on P (12% on P1 and 11% on P2). Under 40 cm⁻¹ the fit can be off by tens of cm⁻¹, and can hide a weak instability. A mode can be low because its atoms are heavy, so these shares needn't show which atom is held most loosely.", "A separate calculation of its harmonic spectrum, by frozen waves, found no imaginary mode at its own wavevectors.", "The remaining notes are on the crystal's structure and ground state.", "In r²SCAN+rVV10, a gap as narrow as this crystal's is often half the real one, or less."]}, "run_times": {"this_property": ["Drawing of randomly displaced supercells: 1 s on 4 vCPUs (AMD EPYC).", "r²SCAN+rVV10 single point, 254 runs: from 5 s (16 atoms, 45 k-points) to 63 s (32 atoms, 60 k-points) on 16 vCPUs, summing to 69 min.", "r²SCAN DFPT permittivity and Born charges with their ground state (4 atoms, 400 k-points, 3,840-point k-mesh for the density and further k-points of its own for the field's response): 2.8 min on 16 vCPUs (Intel Xeon).", "phono3py and FourPhonon, phonon Boltzmann transport with three-phonon scattering and randomly sampled four-phonon processes, after a fit of force constants to given forces (4 atoms, 3,990 three-phonon q-points): 13 min on 16 vCPUs (AMD EPYC).", "Together these used 23 vCPU-hours."]}}